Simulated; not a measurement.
{"formula": "Li3AlF6", "space_group": "C2/c", "property": "electric field gradients and quadrupole couplings", "method": {"name": "r²SCAN", "program": "dft", "known_error": "In our tests on 74 crystals, 83 quadrupole couplings of various elements lay typically 10% from the measured ones, and within 25% four times in five, though small ones can be far off."}, "notes": ["The gradients are for atoms at rest. Vzz is the tensor's principal value of largest size. A coupling is the size of eQVzz/h, for the isotope's tabulated quadrupole moment Q (Stone, IAEA, INDC(NDS)-0833, 2021). A site's number counts its element's sites in the structure's order.", "The remaining notes are on the crystal's structure and ground state.", "The gap of a halide in r²SCAN is typically 25 to 35% too narrow, by our tests."], "caution": "Some of these results are doubtful; see the notes after them.", "structure": {"cell": {"a": 14.094, "b": 8.365, "c": 9.79, "beta": 94.86}, "sites": [["Li", "4e", 0, 0.1885, 0.25], ["Li", "8f", 0.0225, 0.3493, 0.5394], ["Li", "8f", 0.1407, 0.147, 0.7684], ["Li", "8f", 0.168, 0.2911, 0.0529], ["Li", "8f", 0.2022, 0.1409, 0.4322], ["Al", "4a", 0, 0, 0], ["Al", "8f", 0.1627, 0.4975, 0.2966], ["F", "8f", 0.07, 0.0035, 0.1608], ["F", "8f", 0.0717, 0.1592, 0.437], ["F", "8f", 0.0759, 0.1561, 0.9385], ["F", "8f", 0.0809, 0.4928, 0.9295], ["F", "8f", 0.0955, 0.3436, 0.2024], ["F", "8f", 0.1016, 0.3474, 0.6974], ["F", "8f", 0.2303, 0.3444, 0.8868], ["F", "8f", 0.2352, 0.3494, 0.3922], ["F", "8f", 0.2495, 0.4812, 0.1674]], "relaxed_in": "r²SCAN", "starting_structure": "a calculated one from the Materials Project"}, "values": {"sites": {"Li1": {"Vzz_1e21_V_per_m2": 0.09, "asymmetry": 0.03, "isotope": "7Li", "quadrupole_coupling_size_MHz": 0.087, "highest_NQR_line_MHz": 0.044}, "Li2": {"Vzz_1e21_V_per_m2": 0.045, "asymmetry": 0.82, "isotope": "7Li", "quadrupole_coupling_size_MHz": 0.043, "highest_NQR_line_MHz": 0.024}, "Li3": {"Vzz_1e21_V_per_m2": 0.083, "asymmetry": 0.63, "isotope": "7Li", "quadrupole_coupling_size_MHz": 0.08, "highest_NQR_line_MHz": 0.043}, "Li4": {"Vzz_1e21_V_per_m2": -0.077, "asymmetry": 0.44, "isotope": "7Li", "quadrupole_coupling_size_MHz": 0.075, "highest_NQR_line_MHz": 0.039}, "Li5": {"Vzz_1e21_V_per_m2": -0.085, "asymmetry": 0.43, "isotope": "7Li", "quadrupole_coupling_size_MHz": 0.082, "highest_NQR_line_MHz": 0.042}, "Al1": {"Vzz_1e21_V_per_m2": -0.94, "asymmetry": 0.49, "Vzz_axis": "towards a neighbouring F", "isotope": "27Al", "quadrupole_coupling_size_MHz": 3.34, "highest_NQR_line_MHz": 0.962}, "Al2": {"Vzz_1e21_V_per_m2": 0.43, "asymmetry": 0.29, "Vzz_axis": "at 87° to its shortest bond (to F)", "isotope": "27Al", "quadrupole_coupling_size_MHz": 1.52, "highest_NQR_line_MHz": 0.448}, "F1": {"Vzz_1e21_V_per_m2": 6.43, "asymmetry": 0.55}, "F2": {"Vzz_1e21_V_per_m2": 4.35, "asymmetry": 0.34}, "F3": {"Vzz_1e21_V_per_m2": 5.27, "asymmetry": 0.47}, "F4": {"Vzz_1e21_V_per_m2": 6.66, "asymmetry": 0.25}, "F5": {"Vzz_1e21_V_per_m2": 6.58, "asymmetry": 0.39}, "F6": {"Vzz_1e21_V_per_m2": 6.42, "asymmetry": 0.37}, "F7": {"Vzz_1e21_V_per_m2": 6.46, "asymmetry": 0.17}, "F8": {"Vzz_1e21_V_per_m2": 6.11, "asymmetry": 0.12}, "F9": {"Vzz_1e21_V_per_m2": 5.61, "asymmetry": 0.12}}}, "ground_state": {"method": "r²SCAN", "program": "dft", "energy_above_hull_meV_per_atom": 0, "magnetic_order": "none"}, "notes_on_the_results": {"notes": ["By Löwdin's projections, Al1's p orbital along the axis of Vzz holds 0.38 electrons, and the two across it 0.38 each on average; Al2's p orbital along the axis of Vzz holds 0.37 electrons, and the two across it 0.38 each on average. These counts move charge from anions to cations, so they compare only between sites with like neighbours, and to about 0.03 electron. In our tests an imbalance of under 0.2 electron followed the gradient poorly.", "Where the asymmetry is near 1, Vzz's sign and axis say little."]}, "run_times": {"this_property": ["r²SCAN single point with electric field gradients (60 atoms, 72 k-points): 16 s on 16 vCPUs (AMD EPYC).", "r²SCAN single point (60 atoms, 72 k-points): 27 s on 16 vCPUs (AMD EPYC).", "Together these used 11 vCPU-minutes."]}}